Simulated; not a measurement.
{"formula": "Ba2Pd3AgSb4", "space_group": "P-4m2", "property": "electric field gradients and quadrupole couplings", "method": {"name": "r²SCAN+rVV10", "program": "our DFT code", "known_error": "In our tests on 74 crystals, 83 quadrupole couplings of various elements lay typically 10% from the measured ones, and within 25% four times in five, though small ones can be far off."}, "notes": ["The gradients are for atoms at rest. Vzz is the tensor's principal value of largest size. A coupling is the size of eQVzz/h, for the isotope's tabulated quadrupole moment Q (Stone, IAEA, INDC(NDS)-0833, 2021). A site's number counts its element's sites in the structure's order.", "Spin–orbit coupling is left out, which can move the gradients at and beside Sb. In our tests it moved some heavy elements' by next to nothing, and Bi's in Bi₂Se₃ by over half."], "caution": "Some of these results are doubtful; see the notes after them.", "values": {"sites": {"Ba": {"Vzz_1e21_V_per_m2": 2.36, "asymmetry": 0.78, "isotope": "137Ba", "quadrupole_coupling_size_MHz": 13.5, "highest_NQR_line_MHz": 7.37}, "Pd1": {"Vzz_1e21_V_per_m2": -0.33, "asymmetry": 0.0, "isotope": "105Pd", "quadrupole_coupling_size_MHz": 5.28, "highest_NQR_line_MHz": 1.58}, "Pd2": {"Vzz_1e21_V_per_m2": -2.37, "asymmetry": 0.21, "isotope": "105Pd", "quadrupole_coupling_size_MHz": 37.9, "highest_NQR_line_MHz": 11.3}, "Ag": {"Vzz_1e21_V_per_m2": -0.18, "asymmetry": 0.0}, "Sb1": {"Vzz_1e21_V_per_m2": -22.1, "asymmetry": 0.0, "Vzz_axis": "along c", "isotope": "121Sb", "quadrupole_coupling_size_MHz": 290, "highest_NQR_line_MHz": 87.0}, "Sb2": {"Vzz_1e21_V_per_m2": -21.8, "asymmetry": 0.0, "Vzz_axis": "along c", "isotope": "121Sb", "quadrupole_coupling_size_MHz": 286, "highest_NQR_line_MHz": 85.7}, "Sb3": {"Vzz_1e21_V_per_m2": 4.49, "asymmetry": 0.38, "Vzz_axis": "along c (towards a neighbouring Pd)", "isotope": "121Sb", "quadrupole_coupling_size_MHz": 58.9, "highest_NQR_line_MHz": 17.2}}}, "structure": {"cell": {"a": 4.767, "c": 10.859}, "sites": [["Ba", "2g", 0, 0.5, 0.2461], ["Pd", "1a", 0, 0, 0], ["Pd", "2g", 0, 0.5, 0.6191], ["Ag", "1b", 0.5, 0.5, 0], ["Sb", "1c", 0.5, 0.5, 0.5], ["Sb", "1d", 0, 0, 0.5], ["Sb", "2g", 0, 0.5, 0.8675]], "relaxed_in": "r²SCAN+rVV10", "starting_structure": "a calculated one from the Alexandria database"}, "ground_state": {"method": "r²SCAN+rVV10", "program": "our DFT code", "energy_above_hull_meV_per_atom": 10, "magnetic_order": "none"}, "notes_on_the_results": {"notes": ["By Löwdin's projections, Sb1's p orbital along the axis of Vzz holds 1.27 electrons, and the two across it 1.04 each on average; Sb2's p orbital along the axis of Vzz holds 1.26 electrons, and the two across it 1.04 each on average; Sb3's p orbital along the axis of Vzz holds 1.20 electrons, and the two across it 1.24 each on average. These counts move charge from anions to cations, so they compare only between sites with like neighbours, and to about 0.03 electron. In our tests such counts followed large changes of a gradient, but not always those of about 10%.", "The gradient at Pd1 and Pd2 is what is left of large parts that cancel. In our repeats of gradients over 0.3 × 10²¹ V/m² that passed our other checks, our DFT code's and VASP's sizes differed by over a quarter at 3 of 36 sites of Pd and 12 of 55 of Pt.", "At Ba, Pd1, Pd2 and Ag, a coarser mesh of k-points may change the gradient by up to a quarter, or by 0.04 × 10²¹ V/m² where it is small."]}, "run_times": {"this_property": ["Our DFT code, r²SCAN+rVV10 single point with electric field gradients, 2 runs (10 atoms): 25 s (768 k-points) and 33 s (1,620 k-points) on 16 vCPUs (AMD EPYC).", "Our DFT code, r²SCAN+rVV10 single point (10 atoms, 384 k-points): 50 s on 4 vCPUs (AMD EPYC).", "Together these used 19 vCPU-minutes."]}}